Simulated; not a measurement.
{"formula": "NpBrCl4", "space_group": "P-1", "property": "band gap", "method": {"name": "HSE06, without phonons or spin–orbit coupling", "program": "dft", "known_error": "We have no test on such magnets, and in our tests on four magnetic dioxides of actinides HSE06 missed the measured gap by 0.3 eV on average."}, "notes": ["The least direct gap is taken within one spin.", "Spin–orbit coupling, which is left out, splits a partly filled f shell, and may change this gap markedly.", "Coordinates of k are in the reciprocal axes of the conventional cell.", "The remaining notes are on the crystal's structure and ground state.", "A partly filled 5f shell has several states in r²SCAN, and a calculation can end in one that is up to 0.1 eV per atom above the lowest, with another gap and another ranking of the magnetic orders.", "The ground state's moments on neptunium are the spins alone, without the orbital moments that spin–orbit coupling brings. The real moments on neptunium, and their order, may be quite different, or they may vanish.", "r²SCAN puts the filled 5f levels of neptunium too high and the empty ones too low, so the real gap may be much wider than r²SCAN's, as it was by 1.5 to 2 eV in our tests of three dioxides.", "r²SCAN+rVV10 can choose the wrong magnetic order, or give one to a crystal that really has none."], "caution": "The crystal's structure or ground state is in some doubt; see the notes after the results.", "values": {"band_gap_eV": 1.79, "gap_type": "indirect", "valence_top_at": "zone-boundary point k = (0.5, 0, 0)", "conduction_bottom_at": "Γ", "least_direct_gap_eV": 1.85, "least_direct_gap_at": "zone-boundary point k = (0.5, 0, 0)", "band_gap_with_spin_orbit_eV": null}, "structure": {"cell": {"a": 6.262, "b": 7, "c": 9.78, "alpha": 107.85, "beta": 91.36, "gamma": 115.43}, "sites": [["Np", "2i", 0.1123, 0.2204, 0.2128], ["Br", "2i", 0.0869, 0.8127, 0.5579], ["Cl", "2i", 0.111, 0.5925, 0.8475], ["Cl", "2i", 0.2558, 0.183, 0.9542], ["Cl", "2i", 0.3185, 0.0107, 0.2572], ["Cl", "2i", 0.4693, 0.5897, 0.3307]], "relaxed_in": "r²SCAN+rVV10", "starting_structure": "a guess, made by putting other elements into another crystal's structure, and relaxing or resizing it with learned potentials"}, "ground_state": {"method": "r²SCAN+rVV10", "program": "dft", "energy_above_hull_meV_per_atom": 105, "band_gap_eV": 0.79, "band_gap_with_spin_orbit_eV": 0.68, "magnetic_order": "ferromagnetic", "kind_of_order_is_decided_in_this_method": false}, "notes_on_the_results": {"notes": ["Both edges belong to the majority spin.", "HSE06 with spin–orbit coupling isn't set up here for magnets. The change that the coupling makes in r²SCAN+rVV10 would leave a gap of 1.68 eV, but what it does to this partly filled shell there needn't hold in HSE06.", "The remaining notes are on the crystal's structure and ground state.", "The magnetic order is undecided, since the lowest states are too close to rank with confidence."]}, "run_times": {"this_property": ["HSE06 single point with band energies, 2 runs (12 atoms, 24 k-points, bands at 6 k-points, spin-polarised): 10 to 19 min each on 16 vCPUs (Intel Xeon).", "PBEsol+U single point, 2 runs (12 atoms, 8 k-points, spin-polarised): 17 s to 2.5 min each on 4 vCPUs (Intel Xeon).", "PBEsol+U search for the lowest filling of the orbitals (12 atoms, 8 k-points, spin-polarised, light settings): 3.5 min on 4 vCPUs (Intel Xeon).", "Together these used 8.2 vCPU-hours."]}}